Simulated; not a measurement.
{"formula": "ScBe13", "space_group": "Fm-3c", "property": "plasma frequency and Fermi velocity", "method": {"name": "r²SCAN", "program": "The DFT code and BoltzTraP2 26.3.1", "known_error": "In our tests on 28 metals, its plasma frequencies missed the measured ones by 13% in the median and were mostly too high, most of all in the magnets Fe and FeSn, at 1.7 and 2.6 times the measured."}, "notes": ["BoltzTraP2 interpolated the bands from 511 irreducible k-points. The sums over the Fermi surface are at 300 K, without spin–orbit coupling. The plasma frequency is Drude's, unscreened. All electrons are taken to have one mean free path λ, which isn't calculated. Correlations that make electrons heavier are left out."], "structure": {"cell": {"a": 10.03}, "sites": [["Sc", "8a", 0.25, 0.25, 0.25], ["Be", "8b", 0, 0, 0], ["Be", "96i", 0, 0.115, 0.1775]], "relaxed_in": "r²SCAN", "starting_structure": "a calculated one from the Materials Project"}, "values": {"plasma_frequency_eV": 4.2, "rms_fermi_velocity_1e5_m_per_s": 5.68, "resistivity_times_mean_free_path_1e-16_ohm_m2": 16.8}, "ground_state": {"method": "r²SCAN", "program": "dft", "energy_above_hull_meV_per_atom": 0, "magnetic_order": "none"}, "run_times": {"this_property": ["r²SCAN single point with band energies, 9 runs (28 atoms, 6×6×6 k-mesh): from 4 s (bands at 20 k-points) to 26 s (bands at 511 k-points) on 16 vCPUs, summing to 1.9 min.", "BoltzTraP2, band interpolation and Boltzmann transport, 5 runs (28 atoms, 6 bands): from 6 s (20 irreducible k-points) to 10 s (511 irreducible k-points) on 4 vCPUs (Intel Xeon), summing to 38 s.", "Together these used 33 vCPU-minutes."]}}